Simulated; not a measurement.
{"formula": "PdSbO4", "space_group": "I4_1md", "property": "plasma frequency and Fermi velocity", "method": {"name": "r²SCAN", "program": "The DFT code and BoltzTraP2 26.3.1", "known_error": "In our tests on 28 metals, its plasma frequencies missed the measured ones by 13% in the median and were mostly too high, most of all in the magnets Fe and FeSn, at 1.7 and 2.6 times the measured."}, "notes": ["BoltzTraP2 interpolated the bands from 138 irreducible k-points. The sums over the Fermi surface are at 300 K, without spin–orbit coupling. The plasma frequency is Drude's, unscreened. All electrons are taken to have one mean free path λ, which isn't calculated. Correlations that make electrons heavier are left out.", "These are the figures of the magnetic order that is given, and can change much with that order.", "The remaining notes are on the crystal's structure and ground state.", "Without a U, r²SCAN can turn an insulating oxide or halide with moments into a metal.", "r²SCAN can give a metal moments that are too large, or that the real one lacks, and can choose the wrong order."], "structure": {"cell": {"a": 6.613, "c": 6.346}, "sites": [["Pd", "4a", 0, 0, 0], ["Sb", "4a", 0, 0, 0.4894], ["O", "8b", 0, 0.1931, 0.2518], ["O", "8b", 0, 0.1935, 0.7305]], "relaxed_in": "r²SCAN", "starting_structure": "a calculated one from the Open Quantum Materials Database"}, "values": {"plasma_frequency_eV": 1.6, "rms_fermi_velocity_1e5_m_per_s": 3.15, "resistivity_times_mean_free_path_1e-16_ohm_m2": 61.8, "lowest_plasma_frequency_eV": 1.58, "highest_plasma_frequency_eV": 1.62, "resistivity_times_mean_free_path_along_best_axis_1e-16_ohm_m2": 56.8, "resistivity_times_mean_free_path_along_worst_axis_1e-16_ohm_m2": 64.7, "spin_polarisation_of_current_percent": 100}, "ground_state": {"method": "r²SCAN", "program": "dft", "energy_above_hull_meV_per_atom": 0, "magnetic_order": "ferromagnetic"}, "notes_on_the_results": {"notes": ["The plasma frequency is 1.62 eV in the ab plane and 1.58 along c, with a root mean square of 1.60.", "The resistivity times λ is 64.7 × 10⁻¹⁶ Ω m² in the ab plane and 56.8 along c, with a harmonic mean of 61.8.", "The mean plasma frequency is 1.60 eV for the majority spin and 0.02 eV for the minority spin, which add in squares. In these sums the two spins have 0.11 and 0.00 states per eV and atom. With one relaxation time, the current's spin polarisation is 100%, in favour of the majority spin."]}, "run_times": {"this_property": ["r²SCAN single point with band energies, 3 runs (12 atoms, 768 k-points, spin-polarised): from 18 s (bands at 59 k-points) to 43 s (bands at 320 k-points) on 16 vCPUs (AMD EPYC), summing to 87 s.", "BoltzTraP2, band interpolation and Boltzmann transport, 2 runs (12 atoms, 6 bands): 4 s (59 irreducible k-points) and 4 s (138 irreducible k-points) on 4 vCPUs (AMD EPYC).", "Together these used 24 vCPU-minutes."]}}